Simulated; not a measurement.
{"formula": "La7HgBr12", "space_group": "R-3", "property": "altermagnetism and spin splitting", "method": {"name": "r²SCAN+rVV10", "program": "dft", "known_error": "Its classing of a given order agreed with a second analysis for all 137 antiferromagnets in our tests, so it is as sure as the calculated order and structure."}, "notes": ["These values belong to the calculated collinear order, which may well not be the real one, and another order would have others.", "The values leave out spin–orbit coupling.", "The remaining notes are on the crystal's structure and ground state.", "r²SCAN+rVV10 can choose the wrong magnetic order, or give one to a crystal that really has none."], "caution": "The crystal's structure or ground state is in some doubt; see the notes after the results.", "values": {"is_altermagnet": false, "largest_spin_moment_within_a_sphere_μB": 0.51}, "structure": {"cell": {"a": 16.117, "c": 9.032}, "sites": [["La", "3a", 0, 0, 0], ["La", "18f", 0.0479, 0.1725, 0.2994], ["Hg", "3b", 0, 0, 0.5], ["Br", "18f", 0.0408, 0.5987, 0.1579], ["Br", "18f", 0.0548, 0.1974, 0.8587]], "relaxed_in": "r²SCAN+rVV10", "starting_structure": "a calculated one from the Alexandria database"}, "ground_state": {"method": "r²SCAN+rVV10", "program": "dft", "energy_above_hull_meV_per_atom": 45, "magnetic_order": "antiferromagnetic", "kind_of_order_is_decided_in_this_method": false}, "notes_on_the_results": {"notes": ["In the calculated order, spins are opposed in all of the La1–La1 pairs at 9.03 Å and in all at 9.78 Å. An element's sites are numbered as they come in the structure. The real crystal's pattern can be another.", "It isn't an altermagnet, since a translation takes one spin's atoms to the other's, which makes the two spins' bands the same at every k-point. None of the orders that were searched is one.", "The remaining notes are on the crystal's structure and ground state.", "The ground state's band edges weren't searched for again with spin–orbit coupling, so its gap with that may be too wide.", "In r²SCAN+rVV10, a gap as narrow as this crystal's is often half the real one, or less."]}}